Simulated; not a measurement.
{"formula": "MgSO4·5H2O", "space_group": "P-1", "property": "band gap under pressure", "method": {"name": "r²SCAN+rVV10, from cells of slightly less and more volume with the shape and atoms relaxed, at 0 K", "program": "dft", "known_error": "In our tests of r²SCAN on nine mostly stiff crystals without moments, the gap's dE/d ln V was on average 1.0 eV from the measured one and its dE/dP 7 meV per GPa, though a soft crystal's error per GPa can be many times that."}, "notes": ["Its molecules, chains or layers are only weakly bound to one another, so the modulus, and any slope per GPa, is rough.", "The remaining notes are on the crystal's structure and ground state.", "The gap in r²SCAN+rVV10 is typically 20 to 30% too narrow, by our tests."], "caution": "The crystal's structure or ground state is in some doubt; see the notes after the results.", "structure": {"cell": {"a": 6.019, "b": 6.198, "c": 10.291, "alpha": 75.87, "beta": 81.72, "gamma": 70.39}, "sites": [["Mg", "1a", 0, 0, 0], ["Mg", "1g", 0, 0.5, 0.5], ["H", "2i", 0.097, 0.32, 0.1013], ["H", "2i", 0.1208, 0.1528, 0.708], ["H", "2i", 0.179, 0.6276, 0.8784], ["H", "2i", 0.2205, 0.7988, 0.51], ["H", "2i", 0.2647, 0.6067, 0.6446], ["H", "2i", 0.275, 0.1235, 0.3645], ["H", "2i", 0.2583, 0.9388, 0.2911], ["H", "2i", 0.3607, 0.1472, 0.6264], ["H", "2i", 0.3649, 0.1683, 0.8716], ["H", "2i", 0.4453, 0.8915, 0.8905], ["S", "2i", 0.344, 0.5342, 0.2103], ["O", "2i", 0.0321, 0.7381, 0.9069], ["O", "2i", 0.1535, 0.6884, 0.5751], ["O", "2i", 0.1743, 0.7723, 0.1686], ["O", "2i", 0.1896, 0.1931, 0.6179], ["O", "2i", 0.2751, 0.4346, 0.3503], ["O", "2i", 0.3123, 0.0302, 0.9029], ["O", "2i", 0.3327, 0.9568, 0.3639], ["O", "2i", 0.3454, 0.381, 0.1208], ["O", "2i", 0.4166, 0.4437, 0.7946]], "relaxed_in": "r²SCAN+rVV10", "starting_structure": "a measured one from the Crystallography Open Database"}, "values": {"gap_slope_with_pressure_meV_per_GPa": 141, "gap_slope_with_log_volume_eV": -5.64, "least_direct_gap_slope_with_log_volume_eV": -6.05, "hydrostatic_bulk_modulus_GPa": 40.1}, "ground_state": {"method": "r²SCAN+rVV10", "program": "dft", "energy_above_hull_meV_per_atom": 0, "band_gap_eV": 6.07, "magnetic_order": "none"}, "notes_on_the_results": {"notes": ["With 2% less and more volume (steps of 0.02 in ln V), and the shape and atoms relaxed, the pressure changes by +0.85 and −0.76 GPa, which is a bulk modulus of 40.1 GPa. Each 1% of volume changes a by 0.23%, b by 0.33% and c by 0.53%, and the angles too.", "The r²SCAN+rVV10 gap changes by +113 meV when squeezed and by −113 meV when stretched, so dE/d ln V is −5.64 eV and dE/dP is 140.5 meV per GPa.", "The least direct gap changes by +121 meV when squeezed and by −121 meV when stretched, so its dE/d ln V is −6.05 eV and its dE/dP is 150.8 meV per GPa.", "The remaining notes are on the crystal's structure and ground state.", "Learned potentials relaxed some other structures of this formula and put them higher, and DFT didn't calculate them, so one may still be lower."]}, "run_times": {"this_property": ["r²SCAN+rVV10 relaxation in a fixed cell, 9 runs (42 atoms, 126 k-points): from 20 s (1 step) to 65 s (6 steps) on 16 vCPUs (AMD EPYC), summing to 7.2 min.", "r²SCAN+rVV10 single point with band energies, 3 runs (42 atoms, 32 k-points): from 13 s to 15 s (both of those: bands at 56 k-points) on 16 vCPUs (AMD EPYC), summing to 42 s.", "Together these used 2.1 vCPU-hours."]}}